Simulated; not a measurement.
{"formula": "TlYbS2", "space_group": "R-3m", "property": "magnetic ground state among collinear orders", "method": {"name": "r²SCAN", "program": "dft", "known_error": "On compounds of Ce, Yb and the actinides in our tests, it told rightly whether a magnet has a net moment or is an antiferromagnet in 29 of 41, and gave moments to 30 of 43 that have no magnetic order."}, "notes": ["The moments are spins alone, and a site's is that within a sphere whose radius is about 0.4 of its atom's shortest bond.", "The values with spin–orbit coupling rest on a further run, with no atom moved and the spins started along c. All the others leave it out.", "r²SCAN binds trivalent Yb too weakly, by about 0.6 eV for each Yb atom beyond its usual error, and divalent YbCl₂ by 0.4, in our tests against measurement. It also puts Yb's filled 4f levels too high, which narrows the gap of a compound of divalent Yb or closes it.", "Beside the open 4f shell of trivalent Ce, Eu or Yb, the gap in r²SCAN usually opens at the 4f levels, and was 4 to 8 times too narrow in our tests on five oxides."], "caution": "Some of these results are doubtful; see the notes after them.", "structure": {"cell": {"a": 4.004, "c": 21.864}, "sites": [["Tl", "3a", 0, 0, 0], ["Yb", "3b", 0, 0, 0.5], ["S", "6c", 0, 0, 0.2325]], "relaxed_in": "r²SCAN", "starting_structure": "a calculated one from the Materials Project"}, "values": {"magnetic_order": "antiferromagnetic", "kind_of_order_is_decided_in_this_method": true, "net_moment_μB_per_formula_unit": 0.0, "site_moments_μB": {"Yb": [0.71, -0.71]}, "with_spin_orbit": {"sizes_of_spin_moments_μB": {"Yb": 0.63}}, "without_it_on_the_same_k_points": {"sizes_of_spin_moments_μB": {"Yb": 0.71}}, "list_of_orders": [{"order": "the ground state's order (spins opposed in 2/3 of the Yb–Yb pairs at 4.01 Å, 2/3 at 6.94 Å and 1/3 at 7.64 Å)", "energy_meV_per_magnetic_atom": -11.6}, {"order": "spins opposed in 2/3 of the Yb–Yb pairs at 4.01 Å, 1/3 at 6.94 Å and 1/3 at 7.64 Å", "energy_meV_per_magnetic_atom": -9.8}, {"order": "spins opposed in 2/3 of the Yb–Yb pairs at 4.01 Å, 2/3 at 6.94 Å and 2/3 at 7.64 Å", "energy_meV_per_magnetic_atom": -7.9}, {"order": "parallel spins", "energy_meV_per_magnetic_atom": 0}]}, "ground_state": {"method": "r²SCAN", "program": "dft", "energy_above_hull_meV_per_atom": 8}, "notes_on_the_results": {"notes": ["By their coarse meshes of k-points, the list's energies can be several meV off.", "Spins are opposed in 2/3 of the Yb–Yb pairs at 4.00 Å. The spins form alternating (101) layers, 3.4 Å apart.", "This is the lowest state found from 14 collinear starts. The list's distances and energies, per Yb, are from rougher runs with fewer k-points, on the structure relaxed from parallel spins. With the two compared states relaxed and with the full k-points, this state lies 11.9 meV per Yb below parallel spins. The list leaves out further states, from +1.3 up."]}}